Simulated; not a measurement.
{"property": "core-level binding energies and their shifts (XPS)", "surface": "hydroxylated monoclinic HfO₂(-111), with 2.3 terminal OH, 2.3 bridging OH and 2.3 H₂O per nm²", "species": "MoO2Cl2 (dichlorodioxomolybdenum), adsorbed whole. 1 of its O is bonded to 1 Hf of the surface; its Mo is bonded to 2 O of the surface. It accepts 2 hydrogen bonds. Within the slab 1 O–H bond opened and 1 O–H bond formed.", "structure_from": "r²SCAN+rVV10 in our DFT code relaxed it, after a search with a learned potential. It's the lowest structure found in which the adsorbate stays whole, and its reactions, which may lead lower, weren't searched for. In that functional it lies at -2.31 eV from the clean slab and the free adsorbate.", "series": ["Core levels after adsorption of compounds of Mo on hydroxylated monoclinic HfO₂(-111), with 2.3 terminal OH, 2.3 bridging OH and 2.3 H₂O per nm², changing the ligands", "Core levels after adsorption of MoO2Cl2 on monoclinic HfO₂(-111), changing how the surface is ended"], "slab": "The slab was cut from the bulk crystal, with 3 trilayers, of which the lowest is held. Water was partly split on it, at places that were sought with the learned potential PET-MAD and ranked in r²SCAN+rVV10. Its back has the same ending, which is held too. Here its cell has 24 H, 86 O, 36 Hf, Mo and 2 Cl in all, on 1.31 nm², which makes 0.76 of the added species per nm².", "definition": "A binding energy is the energy that takes one electron out of that atom's core shell, with the other electrons relaxed and the nuclei held, as in the main line of an X-ray photoelectron spectrum (XPS). It counts from the clean face's vacuum level, with the substrate's own lines held where they are on the clean face, as spectra are aligned in practice. A measured spectrum counts from the sample's Fermi level, and so lies several eV lower, so it's the distances between the lines here, the substrate's included, that compare with one. A shift is this line less the other, so that a positive one is a higher binding energy. Its initial-state part is the change in the depth of the shell's Kohn–Sham level without a hole, and its final-state part is the rest, which is negative where the hole is better screened. Satellites, multiplets and vibrations are left out.", "method": "Plane-wave PAW DFT in VASP 6.6.1, in r²SCAN, HSE06 and PBEsol, all on that one structure, with a cutoff of 450 eV, real-space projectors, Gaussian smearing of 0.05 eV, the Γ point, and the Coulomb kernel cut off across the vacuum. The PAW files are H, O, Hf_sv_GW, Mo_sv and Cl_GW. Each energy is the difference of two self-consistent total energies, with and without the hole (ΔSCF). The hole is spherical and has no spin, and the rest of the core is frozen. The runs have no spin. The electron leaves the slab. Our own classical correction turns the thin slab, with a hole in every cell, into a thick solid with one hole. It treats the hole as a charge in a layered dielectric (after Komsa and Pasquarello, Phys. Rev. Lett. 110, 095505, 2013), whose permittivity is the slab's own answer to a field in r²SCAN. With a hole the bands' fillings are held, with few or no empty bands, so VASP's warnings of too few bands and of their order are expected. The energy is minimised until a step gains under 3 meV, or for at most 16 steps (twice, if those still gain over 30), in PBEsol from the ground state's orbitals, and then in each other functional from the last one's. That aims at the state which grows out of the ground state, though where the hole pulls an empty level down, electrons can drift into it. Charges are Bader's, from critic2, and count the hole's own. They're only a rough guide to a shift, since a hole makes its atom's basin swell, and the border between two atoms of one element moves easily. So a species' gain of Bader electrons overstates what the hole draws from the slab, most of all where its atom is bonded to the surface. A bond here is a distance within about 0.4 Å of the sum of two covalent radii.", "scale": "", "known_errors": "Our lab check was on OH, water and small molecules on oxides, half of them on TiO₂. r²SCAN missed 14 measured shifts between two lines of one element in one sample by 0.30 eV on average, or 11% of their mean size (HSE06 by 0.31 eV and PBEsol by 0.29 eV), and by 1.1 at most, and had the right sign in 14 of the 14 of 0.2 eV or more. It missed 4 distances between lines of unlike elements by 0.34 eV on average, or 0.16% (HSE06 by 0.26 eV and PBEsol by 0.53 eV), and by 0.5 at most. That met our own marks. It had no case like this one, with such a species on this sort of substrate, so these values' errors may be larger. A transition metal's own line in a compound is less sure: r²SCAN missed 6 measured shifts of Ti, Cr, Fe and Co between gases by 0.45 eV on average, or 18% (HSE06 by 0.30 eV). The scale of Mo and Hf is set in a metallic crystal, and carries over to other materials less well. On such scales r²SCAN's binding energies of gases were off from measurements by -0.1 to +0.1 eV for Sn, -1.2 to -0.3 eV for Ti, -1.1 to -0.3 eV for Cr, +0.3 to +0.4 eV for Fe and +0.2 to +0.9 eV for Co (at most 0.3%), and no other element was tested. A distance between such a line and another element's has that error too, and shifts between like compounds should be surer. On the molecules by which we chose the PAW files, r²SCAN's shifts differed on average from those of all-electron PySCF, whose whole core relaxes, by 0.17 eV for Mo (3%; 4 molecules; 0.04 eV in the final-state part alone), 0.03 eV for O (2%; 8 molecules; 0.05 eV in the final-state part alone), 0.09 eV for Cl (3%; 7 molecules; 0.03 eV in the final-state part alone) and 0.04 eV for Hf (2%; 3 molecules; 0.25 eV in the final-state part alone). In tests on a few insulators and semiconductors, a line moved by 0.03 eV on average and 0.16 at most with the holes twice as far apart, at the same coverage (21 holes, in PBEsol); by 0.03 eV on average and 0.10 at most with a thicker slab (9 holes, in PBEsol); by 0.01 eV on average and 0.08 at most with a finer k-mesh (15 holes, in PBEsol); by 0.03 eV on average and 0.13 at most with a cutoff of 600 eV and exact projectors (9 holes, in r²SCAN). Between our thin slabs of one compound, the distance of the substrate's own lines from each other varies by up to about 0.4 eV (0.7 in SrTiO₃). No shift of a surface species from a free molecule was checked against measurements, and such a one also has the error of the face's vacuum level. The lines are for this coverage, and include the field of the species in the other cells. In three PBEsol tests outside metals, a quarter of the coverage moved a line by 0.14 to 0.37 eV, or 14 to 27% of the species' change to the vacuum level. A line also depends on its structure: bonds 0.02 Å shorter moved one molecule's Hf 4f by 0.22 eV.", "substrate": {"about": "Its own lines are of a hole on one atom near the clean slab's middle, which is only 5 Å under its outermost atoms, moved by their initial-state shifts to the mean of that element's atoms there.", "binding_energy_eV": {"Hf 4f7/2": {"r²SCAN": 20.85, "HSE06": 20.83, "PBEsol": 20.5}, "O 1s": {"r²SCAN": 534.74, "HSE06": 534.72, "PBEsol": 534.89}}, "standard_deviation_of_those_atoms'_levels_in_r²SCAN_eV": {"Hf": 0.04, "O": 0.27}, "electronic_permittivity_in_the_slab's_middle_in_r²SCAN": 4.5, "change_of_the_vacuum_level_from_the_clean_face's_in_r²SCAN_eV": 0.58}, "lines": [{"line": "Mo 3d5/2", "atom": "Mo1", "which_is": "Mo in MoO2Cl2, bonded to 2 O and 2 Cl, and to 2 O of the surface", "atoms_like_it_with_itself": 1, "bond_lengths_ang": {"O": [1.68, 1.77], "Cl": [2.3, 2.55], "surface O": [2.01, 2.25]}, "height_over_the_clean_face's_outermost_heavy_atom_ang": 0.7, "rerun": "So r²SCAN and HSE06 were run again from r²SCAN's own ground state, which stops sooner, with less of that transfer, and those are the values here. Where a transfer is real, the first value may be the better one. PBEsol's correction for the images takes the new dipole too. At first r²SCAN gave 237.40 eV.", "doubt": "Its energy was slow to settle, probably as electrons drifted into a level that the hole pulls down. So every functional's value may include some or all of that transfer, and a measured line may be split, or lie higher. The functionals differ by over 1 eV, which is far more than usual.", "binding_energy_eV": {"r²SCAN": 237.54, "HSE06": 238.39, "PBEsol": 236.95}, "shifts": [{"from": "free MoO2Cl2's Mo bonded to 2 O and 2 Cl", "eV": {"r²SCAN": -2.08, "HSE06": -1.89, "PBEsol": -2.19}, "initial-state_part_in_r²SCAN_eV": -0.17, "final-state_part_in_r²SCAN_eV": -1.91}], "in_r²SCAN": {"bader_charge_without_and_with_the_hole_e": [2.63, 2.29], "species'_gain_of_bader_electrons_with_the_hole": 0.52, "correction_for_the_hole's_images_already_included_eV": 2.66}}, {"line": "O 1s", "atom": "O2", "which_is": "O in MoO2Cl2, bonded to Mo, and to Hf of the surface", "atoms_like_it_with_itself": 1, "bond_lengths_ang": {"Mo": [1.77], "surface Hf": [2.2]}, "height_over_the_clean_face's_outermost_heavy_atom_ang": 0.2, "binding_energy_eV": {"r²SCAN": 535.73, "HSE06": 535.78, "PBEsol": 535.77}, "shifts": [{"from": "the substrate's own line", "eV": {"r²SCAN": 0.99, "HSE06": 1.06, "PBEsol": 0.89}, "initial-state_part_in_r²SCAN_eV": 1.37, "final-state_part_in_r²SCAN_eV": -0.38}, {"from": "free MoO2Cl2's O bonded to Mo", "eV": {"r²SCAN": -2.66, "HSE06": -2.66, "PBEsol": -2.69}, "initial-state_part_in_r²SCAN_eV": -1.13, "final-state_part_in_r²SCAN_eV": -1.53}], "in_r²SCAN": {"bader_charge_without_and_with_the_hole_e": [-0.99, -0.67], "species'_gain_of_bader_electrons_with_the_hole": 0.32, "correction_for_the_hole's_images_already_included_eV": 2.68}}, {"line": "Cl 2p3/2", "atom": "Cl3", "which_is": "Cl in MoO2Cl2, bonded to Mo", "atoms_like_it_with_itself": 1, "bond_lengths_ang": {"Mo": [2.55]}, "hydrogen_bonds": ["accepted from O, 2.05 Å from the H", "accepted from O, 2.42 Å from the H"], "height_over_the_clean_face's_outermost_heavy_atom_ang": 0.8, "binding_energy_eV": {"r²SCAN": 203.04, "HSE06": 203.08, "PBEsol": 203.09}, "shifts": [{"from": "free MoO2Cl2's Cl bonded to Mo", "eV": {"r²SCAN": -3.5, "HSE06": -3.51, "PBEsol": -3.47}, "initial-state_part_in_r²SCAN_eV": -2.21, "final-state_part_in_r²SCAN_eV": -1.29}], "in_r²SCAN": {"bader_charge_without_and_with_the_hole_e": [-0.67, 0.02], "species'_gain_of_bader_electrons_with_the_hole": 0.21, "correction_for_the_hole's_images_already_included_eV": 2.71}}, {"line": "Cl 2p3/2", "atom": "Cl4", "which_is": "Cl in MoO2Cl2, bonded to Mo", "atoms_like_it_with_itself": 1, "bond_lengths_ang": {"Mo": [2.3]}, "height_over_the_clean_face's_outermost_heavy_atom_ang": 2.7, "binding_energy_eV": {"r²SCAN": 203.77, "HSE06": 203.86, "PBEsol": 203.77}, "shifts": [{"from": "free MoO2Cl2's Cl bonded to Mo", "eV": {"r²SCAN": -2.77, "HSE06": -2.73, "PBEsol": -2.8}, "initial-state_part_in_r²SCAN_eV": -1.41, "final-state_part_in_r²SCAN_eV": -1.36}], "in_r²SCAN": {"bader_charge_without_and_with_the_hole_e": [-0.5, 0.11], "species'_gain_of_bader_electrons_with_the_hole": 0.28, "correction_for_the_hole's_images_already_included_eV": 2.9}}, {"line": "O 1s", "atom": "O5", "which_is": "O in MoO2Cl2, bonded to Mo", "atoms_like_it_with_itself": 1, "bond_lengths_ang": {"Mo": [1.68]}, "height_over_the_clean_face's_outermost_heavy_atom_ang": 1.1, "binding_energy_eV": {"r²SCAN": 535.96, "HSE06": 536.09, "PBEsol": 535.97}, "shifts": [{"from": "the substrate's own line", "eV": {"r²SCAN": 1.22, "HSE06": 1.37, "PBEsol": 1.09}, "initial-state_part_in_r²SCAN_eV": 1.67, "final-state_part_in_r²SCAN_eV": -0.45}, {"from": "free MoO2Cl2's O bonded to Mo", "eV": {"r²SCAN": -2.43, "HSE06": -2.35, "PBEsol": -2.49}, "initial-state_part_in_r²SCAN_eV": -0.82, "final-state_part_in_r²SCAN_eV": -1.61}], "in_r²SCAN": {"bader_charge_without_and_with_the_hole_e": [-0.77, -0.53], "species'_gain_of_bader_electrons_with_the_hole": 0.35, "correction_for_the_hole's_images_already_included_eV": 2.71}}, {"line": "Hf 4f7/2", "atom": "Hf6", "which_is": "surface Hf bonded to 6 O, and to O of the species", "atoms_like_it_with_itself": 1, "bond_lengths_ang": {"O": [2.0, 2.05, 2.12, 2.13, 2.17, 2.47], "species O": [2.2]}, "height_over_the_clean_face's_outermost_heavy_atom_ang": -2.0, "binding_energy_eV": {"r²SCAN": 21.07, "HSE06": 21.07, "PBEsol": 20.7}, "shifts": [{"from": "the substrate's own line", "eV": {"r²SCAN": 0.22, "HSE06": 0.25, "PBEsol": 0.2}, "initial-state_part_in_r²SCAN_eV": 0.14, "final-state_part_in_r²SCAN_eV": 0.08}], "in_r²SCAN": {"bader_charge_without_and_with_the_hole_e": [2.67, 2.82], "correction_for_the_hole's_images_already_included_eV": 2.44}}, {"line": "O 1s", "atom": "O7", "which_is": "surface O bonded to 3 Hf, and to Mo of the species", "atoms_like_it_with_itself": 1, "bond_lengths_ang": {"Hf": [2.13, 2.26, 2.47], "species Mo": [2.01]}, "height_over_the_clean_face's_outermost_heavy_atom_ang": -1.3, "binding_energy_eV": {"r²SCAN": 535.57, "HSE06": 535.61, "PBEsol": 535.67}, "shifts": [{"from": "the substrate's own line", "eV": {"r²SCAN": 0.83, "HSE06": 0.89, "PBEsol": 0.78}, "initial-state_part_in_r²SCAN_eV": 0.98, "final-state_part_in_r²SCAN_eV": -0.15}], "in_r²SCAN": {"bader_charge_without_and_with_the_hole_e": [-1.27, -0.81], "correction_for_the_hole's_images_already_included_eV": 2.55}}, {"line": "O 1s", "atom": "O8", "which_is": "surface O bonded to 2 H and Hf", "atoms_like_it_with_itself": 1, "bond_lengths_ang": {"H": [0.96, 1.01], "Hf": [2.24]}, "hydrogen_bonds": ["donated to O, 1.59 Å from the H"], "height_over_the_clean_face's_outermost_heavy_atom_ang": -0.2, "binding_energy_eV": {"r²SCAN": 538.44, "HSE06": 538.45, "PBEsol": 538.31}, "shifts": [{"from": "the substrate's own line", "eV": {"r²SCAN": 3.7, "HSE06": 3.73, "PBEsol": 3.43}, "initial-state_part_in_r²SCAN_eV": 1.92, "final-state_part_in_r²SCAN_eV": 1.78}], "in_r²SCAN": {"bader_charge_without_and_with_the_hole_e": [-1.34, -0.84], "correction_for_the_hole's_images_already_included_eV": 2.58}}, {"line": "O 1s", "atom": "O9", "which_is": "surface O bonded to H and Hf, and to Mo of the species", "atoms_like_it_with_itself": 1, "bond_lengths_ang": {"H": [0.96], "Hf": [2.24], "species Mo": [2.25]}, "hydrogen_bonds": ["accepted from O, 1.59 Å from the H"], "height_over_the_clean_face's_outermost_heavy_atom_ang": 0.0, "binding_energy_eV": {"r²SCAN": 536.48, "HSE06": 536.5, "PBEsol": 536.5}, "shifts": [{"from": "the substrate's own line", "eV": {"r²SCAN": 1.75, "HSE06": 1.78, "PBEsol": 1.62}, "initial-state_part_in_r²SCAN_eV": 0.84, "final-state_part_in_r²SCAN_eV": 0.91}], "in_r²SCAN": {"bader_charge_without_and_with_the_hole_e": [-1.3, null], "correction_for_the_hole's_images_already_included_eV": 2.62}}], "agreement_of_the_functionals": {"shifts_whose_sign_they_agree_on": 11, "shifts_whose_sign_they_disagree_on": 0, "their_mean_span": "0.15 eV, or 7% of the shifts' mean size"}, "clean_face's_top_atoms'_binding_energies_in_r²SCAN_eV": ["O bonded to 2 H and Hf, 0.0 Å deep: 537.98", "Hf bonded to 6 O, 2.1 Å deep: 21.13", "O bonded to H and Hf, 0.3 Å deep: 535.97", "O bonded to H and 2 Hf, 1.0 Å deep: 536.33", "Hf bonded to 7 O, 2.6 Å deep: 21.05", "O bonded to 3 Hf, 1.7 Å deep: 534.41", "O bonded to 4 Hf, 3.0 Å deep: 535.10", "O bonded to 3 Hf, 2.3 Å deep: 534.28"], "structure": {"about": "In Å, with z along the outward normal. The atoms with lines are numbered, and the rest of the species and the slab's nearest atoms follow.", "cell_ang": [[11.87, 0.0, 0.0], [-4.945, 11.033, 0.0], [0.0, 0.0, 24.0]], "atoms": ["Mo1 0.00 0.00 0.00", "O2 0.89 -1.46 -0.46", "Cl3 -1.05 2.31 0.15", "Cl4 0.92 0.35 2.07", "O5 -1.52 -0.60 0.41", "Hf6 1.09 -1.77 -2.62", "O7 -0.23 0.22 -1.98", "O8 3.97 0.33 -0.89", "O9 1.64 1.40 -0.67", "H 1.61 2.21 -0.15", "H 4.66 0.53 -0.25", "H 3.09 0.75 -0.63", "O 2.11 -2.53 -4.16", "O 2.28 -0.12 -2.83", "H -2.54 1.47 -0.99", "O 0.08 -3.63 -2.44", "O -0.67 -1.56 -3.80", "Hf -1.89 0.21 -3.32", "O 2.77 -2.77 -1.70", "Hf 4.28 0.44 -3.11", "Hf 1.20 1.77 -2.83", "H -0.72 4.61 -0.51", "H 3.16 -2.42 -0.90", "O -0.86 2.14 -3.62", "H -1.45 -3.13 -0.41", "O 6.25 0.13 -2.36", "H -4.00 -0.90 -0.66", "H -3.52 -2.39 -0.67", "O 3.20 2.29 -2.94", "O -3.07 0.96 -1.64", "H 1.28 -4.44 -0.61", "O 0.78 3.74 -2.40", "O -2.21 -3.25 -0.99"]}, "run_times": ["the ground state of a slab in VASP, in PBEsol and then r²SCAN and then HSE06, with its answer to a field (149 atoms): 5,008 s on 16 vCPUs (AMD EPYC).", "a core hole of a slab in VASP, in PBEsol and then r²SCAN and then HSE06, 9 runs (149 atoms): 2,091 to 4,294 s each on 16 vCPUs (AMD EPYC, Intel Xeon).", "a core hole of a slab in VASP, in r²SCAN and then HSE06 (149 atoms): 2,081 s on 16 vCPUs (AMD EPYC)."]}